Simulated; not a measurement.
{"material": "amorphous Zr₆₀La₄₀ oxide", "nominal_atomic_percent": {"La": 14.29, "O": 64.29, "Zr": 21.43}, "how_its_cells_were_made": "The learned potential PET-MAD-S 1.6 cooled 6 melts of about 98 atoms (starting temperature 3800 to 4400 K) at 84 to 270 K/ps, with its pressure corrected to DFT's, to 45% of their starting temperature, and then to 300 K in a few ps. VASP, in r²SCAN+rVV10 without spin, then relaxed each glass's atoms and volume at 0 K. Springs kept the hot anions from pairing. So fast a quench leaves more disorder than a real glass has, and the composition may really crystallise or unmix.", "cell": "Number 2 of 6. One cell's values scatter about the glass's.", "atoms_in_the_cell": {"La": 14, "O": 63, "Zr": 21}, "structure": {"method": "A learned potential's quench, last relaxed in r²SCAN+rVV10 by our DFT code.", "cubic_cell_side_angstrom": 11.3, "positions_angstrom": {"La": [[10.49, 9.91, 6.83], [4.67, 10.85, 10.54], [3.22, 10.27, 7.21], [0.07, 5.4, 10.51], [4.74, 2.3, 4.63], [2.35, 1.79, 1.43], [6.69, 11.26, 2.05], [8.23, 10.87, 9.77], [2.7, 5.33, 2.46], [3.68, 5.15, 6.7], [9.7, 2.26, 7.74], [6.31, 7.49, 0.73], [7.91, 3.97, 10.74], [10.54, 4.03, 2.63]], "O": [[8.4, 3.32, 3.24], [2.99, 7.74, 6.82], [4.59, 9.06, 0.97], [1.47, 11.24, 2.68], [4.29, 6.32, 8.77], [6.6, 4.85, 1.35], [4.18, 1.83, 11.1], [0.06, 3.13, 9.36], [1.3, 1.11, 10.46], [8.86, 1.88, 10.03], [4.23, 9.12, 9.05], [2.27, 4.14, 0.19], [6.23, 0.79, 9.15], [5.71, 9.4, 6.83], [7.26, 3.54, 8.52], [4.15, 3.39, 2.5], [0.82, 1.74, 7.05], [4.03, 6.4, 0.65], [7.38, 9.63, 3.79], [1.44, 3.4, 3.26], [6.78, 2.0, 0.93], [1.78, 5.41, 8.52], [0.19, 6.89, 4.02], [6.08, 4.39, 4.74], [9.29, 7.44, 1.84], [10.04, 3.76, 0.36], [4.63, 9.11, 3.99], [11.26, 1.91, 1.57], [5.33, 3.21, 6.92], [9.32, 8.1, 5.58], [2.84, 3.11, 5.68], [9.17, 0.48, 6.27], [6.87, 7.05, 2.99], [8.78, 0.57, 2.79], [0.48, 7.38, 6.5], [5.33, 4.11, 10.33], [10.39, 11.12, 0.36], [6.02, 6.2, 6.85], [8.93, 5.86, 4.15], [10.37, 9.45, 3.16], [8.88, 5.73, 7.22], [0.51, 5.92, 1.52], [6.93, 7.63, 9.47], [9.0, 9.13, 8.37], [2.17, 8.25, 2.63], [0.5, 8.7, 0.35], [10.56, 0.11, 9.0], [4.1, 0.04, 5.24], [8.97, 5.96, 10.32], [1.87, 9.74, 5.16], [6.66, 0.84, 4.57], [2.13, 7.06, 10.37], [10.75, 1.58, 4.23], [7.01, 9.96, 0.18], [3.36, 3.54, 8.78], [3.49, 0.93, 8.49], [2.96, 6.07, 4.63], [11.15, 4.31, 5.58], [1.19, 9.53, 8.5], [2.49, 10.19, 11.11], [8.43, 3.14, 5.96], [10.9, 7.18, 8.96], [4.23, 0.51, 2.59]], "Zr": [[1.87, 2.18, 8.74], [0.96, 2.75, 5.18], [3.13, 10.36, 3.56], [5.24, 2.51, 8.84], [1.58, 7.41, 8.35], [10.65, 1.88, 10.92], [5.48, 7.78, 8.13], [3.39, 5.25, 10.18], [10.26, 6.21, 5.68], [8.59, 8.06, 3.66], [8.61, 1.61, 4.58], [5.9, 10.17, 5.07], [5.26, 3.18, 0.87], [7.23, 5.04, 3.29], [7.07, 4.46, 6.73], [8.88, 7.13, 8.74], [11.21, 7.83, 2.08], [2.78, 8.3, 0.6], [10.71, 0.09, 2.49], [1.87, 7.69, 4.97], [0.6, 10.34, 10.33]]}}, "density": {"method": "The volume that VASP's r²SCAN+rVV10 gave after the learned potential's quench.", "known_error": "It was 4% from the measured density (root mean square) in 45 oxide glasses and dense films.", "g_per_cm3": 5.6}, "thermal_conductivity": {"method": "Calculated by the harmonic theory of Allen and Feldman, in r²SCAN+rVV10 without spin, by our plane-wave PAW DFT code. That relaxed the cell's atoms again at its volume, to 0.003 eV/Å, and found its force constants by perturbation theory, at 500 eV and Γ. They were interpolated to 4×4×4 wavevectors, with the long-ranged forces of the Born charges. A mode's diffusivity sums its couplings to the others by the heat flux, and we gave that sum's delta function a Gaussian's standard deviation of 1 meV, which is four spacings of the lower half of the modes. The modes have Bose–Einstein statistics, and the structure is frozen at every temperature. Anharmonicity, the long free paths of sound waves, any electrons' heat and a film's interfaces are left out.", "known_error": "It usually reads low, and it failed its check on films. For about 55 bulk oxide glasses at room temperature, it gave a median 0.8 of the measured value, and 0.65 to 1.1 for eight in ten. About a quarter of those were measured as diffusivities, which we multiplied by our own heat capacities. For 19 oxide and nitride films the median was 0.8 too, but that range was 0.5 to 1.6, and it predicted the changes between one laboratory's films no better than assuming none. In–Zn and In–Ga–Zn oxides read 0.45 to 0.75, and no oxide of Hf or Zr could be checked. Other temperatures are nearly unchecked, and the cold values can be much lower still, as Si₃N₄'s was at 100 K.", "at_300_k_w_per_m_k": 0.827, "along_x_y_and_z_at_300_k_w_per_m_k": [0.874, 0.783, 0.824], "by_temperature_w_per_m_k": {"100 K": 0.438, "150 K": 0.594, "200 K": 0.703, "250 K": 0.776, "300 K": 0.827, "400 K": 0.888, "500 K": 0.921, "600 K": 0.94}}, "dielectric_response": {"method": "Perturbation theory in r²SCAN+rVV10 by our DFT code, on a shifted 2×2×2 mesh, with the ions' part from the harmonic modes at Γ. One soft mode can dominate that part in a cell.", "known_error": "These weren't themselves checked against measurements. In 356 oxide cells both constants were a median 2% above those of a method in VASP, whose static constant erred by about 25% against measured oxides. That one was 1.6 to 1.8 times too high for five of nine films with much La or Zr, and only 0.4 to 0.6 of the four highest measured constants, those of Nb₂O₅, SrTa₂O₆, LaLuO₃ and a bismuth borate.", "electronic_dielectric_constant": 4.34, "static_dielectric_constant": 24.8, "mean_born_charges_e": {"La": 4.2, "O": -2.59, "Zr": 4.96}}, "notes_on_the_results": {"remarks": ["2 of the 6 melts showed Bragg peaks at first, and ended amorphous only when cooled again, faster."]}, "run_times": ["r²SCAN+rVV10 relaxation, perturbation theory with a field and Allen–Feldman sums in our DFT code (98 atoms): 727 s on 16 vCPUs (AMD EPYC)."]}